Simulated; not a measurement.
{"formula": "Pb2Ni(PO4)2", "space_group": "P2_1/c", "property": "electric field gradients and quadrupole couplings", "method": {"name": "r²SCAN+U (U = 2.4 eV on Ni)", "program": "our DFT code", "known_error": "In our tests on 74 crystals, none a known magnet or with a U, 83 quadrupole couplings lay typically 10% from the measured ones, but small ones can be far off, and in four salts with nearly degenerate d orbitals Fe's Mössbauer splittings were mostly 1.6 to 3 times too large."}, "notes": ["The gradients are for atoms at rest. Vzz is the tensor's principal value of largest size. A coupling is the size of eQVzz/h, for the isotope's tabulated quadrupole moment Q (Stone, IAEA, INDC(NDS)-0833, 2021). A site's number counts its element's sites in the structure's order.", "Spin–orbit coupling is left out, which can move the gradients at and beside Pb. In our tests it moved some heavy elements' by next to nothing, and Bi's in Bi₂Se₃ by over half.", "The gradient at Ni is less sure than the known error says. In our repeats of gradients over 0.3 × 10²¹ V/m² that passed our other checks, our DFT code's and VASP's sizes differed by over a quarter at 17 of 48 sites of Ni and 12 of 44 of Ir, against 4% of all others.", "We haven't compared a gradient at Pb1 and Pb2 with measurement, so the known error doesn't cover it.", "The gradients are those of the magnetic state, whose order, uneven filling of the orbitals or slight distortion can give a site a gradient or an asymmetry that the structure's symmetry forbids. Where it makes a site's atoms differ, the largest is given. An NQR line leaves out the hyperfine field of that order, which would split it.", "The remaining notes are on the crystal's structure and ground state.", "In our tests on oxides of divalent Mn or Ni, the gap in r²SCAN with a U was mostly too narrow, by up to 1.8 eV.", "With spin–orbit coupling a gap in r²SCAN+U is usually too narrow, so it needn't be nearer the real one than the gap without.", "r²SCAN+U can choose the wrong magnetic order, or give one to a crystal that really has none."], "caution": "The crystal's structure or ground state is in some doubt; see the notes after the results.", "structure": {"cell": {"a": 5.295, "b": 15.493, "c": 8.464, "beta": 90.13}, "sites": [["Pb", "4e", 0.2357, 0.2366, 0.3183], ["Pb", "4e", 0.2503, 0.0074, 0.6764], ["Ni", "4e", 0.2846, 0.6353, 0.5202], ["P", "4e", 0.2409, 0.6653, 0.9051], ["P", "4e", 0.2564, 0.074, 0.0766], ["O", "4e", 0.0076, 0.1537, 0.5011], ["O", "4e", 0.0406, 0.1379, 0.1173], ["O", "4e", 0.1664, 0.6821, 0.7309], ["O", "4e", 0.1788, 0.5183, 0.6031], ["O", "4e", 0.3487, 0.0962, 0.9063], ["O", "4e", 0.4009, 0.7417, 0.9655], ["O", "4e", 0.3956, 0.5812, 0.925], ["O", "4e", 0.4897, 0.0968, 0.1831]], "relaxed_in": "r²SCAN+U (U = 2.4 eV on Ni)", "starting_structure": "a measured one from the Crystallography Open Database"}, "values": {"sites": {"Pb1": {"Vzz_1e21_V_per_m2": -13.1, "asymmetry": 0.7}, "Pb2": {"Vzz_1e21_V_per_m2": -13.0, "asymmetry": 0.48}, "Ni": {"Vzz_1e21_V_per_m2": -2.81, "asymmetry": 0.29, "isotope": "61Ni", "quadrupole_coupling_size_MHz": 11.0, "highest_NQR_line_MHz": 5.59}, "P1": {"Vzz_1e21_V_per_m2": -0.57, "asymmetry": 0.48}, "P2": {"Vzz_1e21_V_per_m2": -2.62, "asymmetry": 0.47}, "O1": {"Vzz_1e21_V_per_m2": 8.67, "asymmetry": 0.34, "Vzz_axis": "towards a neighbouring P", "isotope": "17O", "quadrupole_coupling_size_MHz": 5.37, "highest_NQR_line_MHz": 1.57}, "O2": {"Vzz_1e21_V_per_m2": 7.71, "asymmetry": 0.64, "Vzz_axis": "towards a neighbouring P", "isotope": "17O", "quadrupole_coupling_size_MHz": 4.78, "highest_NQR_line_MHz": 1.34}, "O3": {"Vzz_1e21_V_per_m2": 9.29, "asymmetry": 0.63, "Vzz_axis": "towards a neighbouring P", "isotope": "17O", "quadrupole_coupling_size_MHz": 5.75, "highest_NQR_line_MHz": 1.62}, "O4": {"Vzz_1e21_V_per_m2": 9.08, "asymmetry": 0.66, "Vzz_axis": "towards a neighbouring P", "isotope": "17O", "quadrupole_coupling_size_MHz": 5.62, "highest_NQR_line_MHz": 1.57}, "O5": {"Vzz_1e21_V_per_m2": 7.69, "asymmetry": 0.66, "Vzz_axis": "towards a neighbouring P", "isotope": "17O", "quadrupole_coupling_size_MHz": 4.76, "highest_NQR_line_MHz": 1.33}, "O6": {"Vzz_1e21_V_per_m2": 8.81, "asymmetry": 0.44, "Vzz_axis": "towards a neighbouring P", "isotope": "17O", "quadrupole_coupling_size_MHz": 5.45, "highest_NQR_line_MHz": 1.58}, "O7": {"Vzz_1e21_V_per_m2": 9.19, "asymmetry": 0.44, "Vzz_axis": "towards a neighbouring P", "isotope": "17O", "quadrupole_coupling_size_MHz": 5.69, "highest_NQR_line_MHz": 1.65}, "O8": {"Vzz_1e21_V_per_m2": 7.47, "asymmetry": 0.27, "Vzz_axis": "towards a neighbouring P", "isotope": "17O", "quadrupole_coupling_size_MHz": 4.62, "highest_NQR_line_MHz": 1.37}}}, "ground_state": {"method": "r²SCAN+U", "program": "our DFT code", "energy_above_hull_meV_per_atom": 0, "magnetic_order": "antiferromagnetic"}, "notes_on_the_results": {"notes": ["By Löwdin's projections, O3's p orbital along the axis of Vzz holds 1.57 electrons, and the two across it 1.79 each on average; O4's p orbital along the axis of Vzz holds 1.57 electrons, and the two across it 1.78 each on average; O7's p orbital along the axis of Vzz holds 1.54 electrons, and the two across it 1.78 each on average. These counts move charge from anions to cations, so they compare only between sites with like neighbours, and to about 0.03 electron. In our tests such counts followed large changes of a gradient, but not always those of about 10%.", "The remaining notes are on the crystal's structure and ground state.", "The ground state's band edges weren't searched for again with spin–orbit coupling, so its gap with that may be too wide."]}, "run_times": {"this_property": ["Our DFT code, r²SCAN+U single point with electric field gradients (104 atoms, 32 k-points, spin-polarised): 4.7 min on 32 vCPUs (AMD EPYC).", "Our DFT code, r²SCAN+U single point (104 atoms, 32 k-points, spin-polarised): 6.0 min on 32 vCPUs (AMD EPYC).", "Together these used 5.7 vCPU-hours."]}}